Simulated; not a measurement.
{"formula": "LuTa3O9", "space_group": "P2_1/m", "property": "spin–orbit splittings at the band edges", "method": {"name": "r²SCAN with spin–orbit coupling", "program": "dft", "known_error": "In our tests on 11 semiconductors with no atom heavier than tellurium, r²SCAN's split-off energies were typically 5% under the measured ones (in Carrier and Wei, arXiv:cond-mat/0403409), while its gaps are usually too narrow, and its spin splittings have had only one test against measurement (Sakano et al., arXiv:1205.3005)."}, "notes": ["The bands, and so the gap, were made self-consistent with spin–orbit coupling, with no atom moved.", "The crystal has an inversion, which with time reversal keeps every level twofold, so no band's spins are split.", "r²SCAN puts lutetium's filled 4f level too high, so it may form the valence top here or mix into it, where a real crystal's doesn't.", "Coordinates of k are in the reciprocal axes of the conventional cell.", "The remaining notes are on the crystal's structure and ground state.", "In a wide-gap oxide of Ti, V, Nb, Ta, Mo or W, the gap in r²SCAN is typically 0 to 15% below the measured edge of absorption, by our tests."], "caution": "The crystal's structure or ground state is in some doubt; see the notes after the results.", "values": {"r²SCAN_gap_without_the_coupling_eV": 3.94, "r²SCAN_gap_with_the_coupling_eV": 3.88, "valence_top_at": "Γ", "conduction_bottom_at": "zone-boundary point k = (0, 0, 0.5)", "valence_spin_splitting_meV": 0, "valence_spin_splitting_coefficient_α_eV_Å": 0, "conduction_spin_splitting_meV": 0, "conduction_spin_splitting_coefficient_α_eV_Å": 0}, "structure": {"cell": {"a": 5.192, "b": 7.406, "c": 8.219, "beta": 92.52}, "sites": [["Lu", "2e", 0.0325, 0.25, 0.4344], ["Ta", "2a", 0, 0, 0], ["Ta", "4f", 0.4715, 0.0079, 0.6968], ["O", "2e", 0.1049, 0.25, 0.9771], ["O", "2e", 0.3269, 0.25, 0.651], ["O", "2e", 0.4158, 0.25, 0.313], ["O", "4f", 0.1443, 0.5673, 0.7829], ["O", "4f", 0.2557, 0.5461, 0.4669], ["O", "4f", 0.3292, 0.5588, 0.1187]], "relaxed_in": "r²SCAN", "starting_structure": "a calculated one from the Materials Project"}, "ground_state": {"method": "r²SCAN", "program": "dft", "energy_above_hull_meV_per_atom": 5, "magnetic_order": "none"}, "notes_on_the_results": {"notes": ["Without the coupling, neither edge is a threefold level that lies clear of the other bands, so no split-off energy is given.", "The remaining notes are on the crystal's structure and ground state.", "Learned potentials relaxed some other structures of this formula and put them higher, and DFT didn't calculate them, so one may still be lower."]}, "run_times": {"this_property": ["r²SCAN+SOC single point with band energies (26 atoms, 36 k-points, with a search for the band edges over many further k-points): 24 s on 16 vCPUs (AMD EPYC)."]}}